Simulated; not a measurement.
{"formula": "CsSnIBr2", "space_group": "P4/mmm", "property": "relaxed structure and formation energy", "method": {"name": "r²SCAN+rVV10", "program": "our DFT code"}, "notes": ["A learned potential took the relaxation's first steps, and DFT finished it. No distortion of lower symmetry was looked for, except any that an order of spins or orbitals brings, so the crystal may be unstable against one.", "The hull is built from a list of measured and predicted phases of these elements, in the same method. Most of those were relaxed by a learned potential and then loosely by DFT, which in a few left the potential's cell as it was.", "The formation energy is relative to bcc Cs, grey Sn, solid I₂ and solid Br₂.", "Our list of phases has no other structure of this formula, so none was compared.", "With spin–orbit coupling a gap in r²SCAN+rVV10 is usually too narrow, so it needn't be nearer the real one than the gap without."], "caution": "Some of these results are doubtful; see the notes after them.", "structure": {"cell": {"a": 5.778, "c": 6.171}, "sites": [["Cs", "1a", 0, 0, 0], ["Sn", "1d", 0.5, 0.5, 0.5], ["I", "1c", 0.5, 0.5, 0], ["Br", "2e", 0, 0.5, 0.5]], "relaxed_in": "r²SCAN+rVV10", "before_relaxation": {"source": "a calculated one from the Alexandria database", "space_group": "P4/mmm", "cell": {"a": 5.891, "c": 6.299}, "sites": [["Cs", "1a", 0, 0, 0], ["Sn", "1d", 0.5, 0.5, 0.5], ["I", "1c", 0.5, 0.5, 0], ["Br", "2e", 0, 0.5, 0.5]]}}, "values": {"formation_energy_eV_per_atom": -1.242, "energy_above_hull_meV_per_atom": 20, "cohesive_energy_eV_per_atom": 2.97, "band_gap_eV": 0.25, "gap_is_direct": true, "least_direct_gap_eV": 0.25, "density_g_per_cm3": 4.34, "volume_Å3_per_atom": 41.2, "magnetic_order": "none", "formation_energy_with_spin_orbit_eV_per_atom": -1.231, "band_gap_with_spin_orbit_eV": 0.0, "states_at_fermi_level_with_spin_orbit_per_eV_per_atom": 0.001, "dimensions_of_bonding": 3, "is_polar": false, "nearest_neighbours_Å": {"Sn–Br": 2.89, "Sn–I": 3.09, "Cs–I": 4.09}, "neighbours": {"Cs": "4 I at 4.09 Å and 8 Br at 4.23 Å [CsI₄Br₈ cuboctahedron]", "Sn": "4 Br at 2.89 Å and 2 I at 3.09 Å [SnBr₄I₂ octahedron]", "I": "2 Sn at 3.09 Å (180° apart) and 4 Cs at 4.09 Å", "Br": "2 Sn at 2.89 Å (180° apart) and 4 Cs at 4.23 Å"}, "lowest_mixture_of_other_formulas": [{"formula": "Cs3Sn2I2Br5", "space_group": "I4/mmm", "share_of_atoms": 0.48, "formation_energy_eV_per_atom": -1.396, "structure_is_from": "Alexandria"}, {"formula": "CsSn2Br5", "space_group": "I4/mcm", "share_of_atoms": 0.32, "formation_energy_eV_per_atom": -1.18, "structure_is_from": "the Materials Project"}, {"formula": "CsSnI3", "space_group": "Pnma", "share_of_atoms": 0.2, "formation_energy_eV_per_atom": -1.071, "structure_is_from": "the Materials Project"}], "energy_above_that_mixture_meV_per_atom": 20}, "measured": ["Measured on CsSnIBr2 (alloy, Pm-3m): band gap 1.65 eV (optical absorption onset).", "Measured on CsSnIBr2 (phase not stated): optical gap 1.65 eV (Tauc plot)."], "notes_on_the_results": {"notes": ["The values with spin–orbit coupling rest on a further run, with no atom moved. All the others leave it out. In our tests on six compounds, our DFT code and VASP differed by 0.01 eV per atom on average in the coupling's effect on the formation energy. The states at the Fermi level that it has with the coupling are averaged over about 0.1 eV, and the mesh of k-points doesn't resolve so few.", "With a gap as narrow as this crystal's, r²SCAN+rVV10 can put the wrong valley lowest, as it does in Ge.", "Through its 2 I and 4 Br, Sn shares corners with 6 Sn (Sn–Br/I–Sn 180°). That count leaves out Cs.", "No moments survive from a start with parallel spins.", "The band gap is direct, at A.", "With spin–orbit coupling any gap is at most 0.02 eV.", "In r²SCAN+rVV10, a gap as narrow as this crystal's is often half the real one, or less."], "on_the_method": {"known_error": "On compounds with a large volume per atom in our tests, it missed measured formation enthalpies by 0.06 eV per atom and volumes by 1.7% on average. Its competing phases and elements may have used any of our builds. Put on one zero, their energies agreed within 0.13 meV per atom in nine of ten, but about one magnetic run in fifty ended in another state."}}, "run_times": {"relaxation_and_ground_state": ["The learned potential PET-MAD, first guess at the structure, which DFT may not use (5 atoms): 11 s on 4 vCPUs (AMD EPYC).", "Our DFT code, r²SCAN+rVV10 single point, 2 runs (5 atoms): 7 s (54 k-points) and 11 s (48 k-points, spin-polarised) on 4 vCPUs (Intel Xeon).", "Our DFT code, r²SCAN+rVV10 relaxation, 2 runs (5 atoms, 5 steps): 13 s (48 k-points) and 21 s (192 k-points) on 4 vCPUs (Intel Xeon).", "Our DFT code, r²SCAN+rVV10 single point with band energies, 3 runs (5 atoms, 108 k-points): from 7 s (bands at 3 k-points) to 16 s (bands at 89 k-points) on 4 vCPUs (Intel Xeon), summing to 31 s.", "Our DFT code, r²SCAN+rVV10+SOC single point with band energies (5 atoms, 54 k-points, bands at 8 k-points): 15 s on 4 vCPUs (Intel Xeon).", "Our DFT code, r²SCAN+rVV10+SOC single point with density of states (5 atoms, 5×5×5 k-mesh, 10×10×10 k-mesh for the density of states): 20 s on 16 vCPUs (Intel Xeon).", "Together these used 13 vCPU-minutes."]}}